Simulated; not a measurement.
{"formula": "C12H12Cl4N2O2U", "space_group": "P-1", "property": "orbital make-up of the electronic states", "method": {"name": "r²SCAN+rVV10, with Löwdin's projections of the states", "program": "our DFT code", "known_error": "In our tests on 61 crystals, our DFT code and VASP agreed within 0.05 eV on a centre and 1 point on a share nine times in ten, but another choice of orbitals often changes a share by 10 to 60% of itself, and typically moves a centre by 0.1 eV, or by 0.3 for an early metal's d and 0.7 for a metal's p."}, "notes": ["Our DFT code projects the states on free atoms' orbitals, made orthogonal by Löwdin's method, and our own script averages over energy, so counts and shares are approximate.", "A shell's centre is the mean energy of the middle 80% of its filled states, over all its element's atoms, and its marks are the means around their 10% and 90% points. Its count includes its share of the bonds, so a formally empty shell has one too.", "Energies are from the valence-band top, and states are counted down to −12 eV. A shell may have gaps between its marks, so its centre is a mean and needn't be a level. Weight in a distant band can pull a mark far out, and the centre too.", "In reality the 5f states of U are much changed by spin–orbit coupling and by correlation, which are left out, so their figures are only a rough guide.", "The shares of the highest filled and the lowest empty state are means over any states that are degenerate with them. Those within 0.3 eV can differ, since a flatter band nearby can outweigh that state.", "The rest of the states lies in shells that aren't named, such as most elements' outer s, or in no orbital, as between the atoms. Most metals' empty p shells aren't projected on, so their neighbours' counts and shares take in part of that weight.", "The d shell of U is wide enough to take in part of the neighbours' states, so its weight in the filled states can be too high.", "The remaining notes are on the crystal's structure and ground state.", "In a crystal of molecules, the gap in r²SCAN+rVV10 was typically 35 to 45% narrower than by G₀W₀ in our tests.", "With spin–orbit coupling a gap in r²SCAN+rVV10 is usually too narrow, so it needn't be nearer the real one than the gap without."], "caution": "Some of these results are doubtful; see the notes after them.", "structure": {"cell": {"a": 6.861, "b": 8.162, "c": 8.258, "alpha": 81.15, "beta": 74.78, "gamma": 65.74}, "sites": [["N", "2i", 0.4387, 0.3136, 0.7616], ["H", "2i", 0.1069, 0.7722, 0.5378], ["H", "2i", 0.1494, 0.3218, 0.4154], ["H", "2i", 0.2674, 0.5296, 0.914], ["H", "2i", 0.3322, 0.2534, 0.8202], ["H", "2i", 0.3869, 0.8978, 0.3947], ["H", "2i", 0.4672, 0.324, 0.2147], ["U", "1a", 0, 0, 0], ["C", "2i", 0.0998, 0.4579, 0.4512], ["C", "2i", 0.2393, 0.7013, 0.4371], ["C", "2i", 0.2595, 0.5386, 0.3837], ["C", "2i", 0.3922, 0.773, 0.3612], ["C", "2i", 0.4093, 0.471, 0.8146], ["C", "2i", 0.4425, 0.4512, 0.2578], ["O", "2i", 0.2217, 0.7979, 0.0366], ["Cl", "2i", 0.1632, 0.1962, 0.1147], ["Cl", "2i", 0.2351, 0.0384, 0.6939]], "relaxed_in": "r²SCAN+rVV10", "starting_structure": "a measured one from the Crystallography Open Database"}, "values": {"filled_shells": {"N 2p": {"electrons_per_atom": 3.4, "centre_eV": -6.57, "lower_mark_eV": -10.7, "upper_mark_eV": -2.4}, "H 1s": {"electrons_per_atom": 0.6, "centre_eV": -5.85, "lower_mark_eV": -9.6, "upper_mark_eV": -3.2}, "U 6d": {"electrons_per_atom": 1.8, "centre_eV": -2.74, "lower_mark_eV": -3.5, "upper_mark_eV": -1.7}, "U 5f": {"electrons_per_atom": 2.7, "centre_eV": -1.7, "lower_mark_eV": -2.6, "upper_mark_eV": -0.5}, "C 2p": {"electrons_per_atom": 2.7, "centre_eV": -4.69, "lower_mark_eV": -9.2, "upper_mark_eV": -1.0}, "O 2p": {"electrons_per_atom": 4.4, "centre_eV": -2.6, "lower_mark_eV": -4.1, "upper_mark_eV": -1.1}, "Cl 3p": {"electrons_per_atom": 5.5, "centre_eV": -1.12, "lower_mark_eV": -2.2, "upper_mark_eV": -0.5}}, "shares_within_0.3_eV_of_the_valence_band_top_percent": {"C 2p": 45, "Cl 3p": 30, "U 5f": 8, "O 2p": 7, "N 2p": 6, "the rest": 3}, "shares_within_0.3_eV_of_the_conduction_band_bottom_percent": {"U 5f": 79, "C 2p": 12, "Cl 3p": 5, "N 2p": 3, "the rest": 1}, "shares_of_the_highest_filled_state_percent": {"C 2p": 74, "N 2p": 11, "Cl 3p": 8, "U 5f": 3, "O 2p": 3, "the rest": 2}, "shares_of_the_lowest_empty_state_percent": {"U 5f": 84, "C 2p": 13, "N 2p": 3, "the rest": 1}}, "ground_state": {"method": "r²SCAN+rVV10", "program": "our DFT code", "energy_above_hull_meV_per_atom": 175, "magnetic_order": "none"}, "notes_on_the_results": {"notes": ["What a shell has below the lowest energy that is counted, as in the 2s bands of N, O and F, is left out, so its count can be short. That limit may run through a band here, so the marks and centres of N 2p may depend on it."]}, "run_times": {"this_property": ["Our DFT code, r²SCAN+rVV10 single point with density of states (33 atoms, 4×4×4 k-mesh, 504-point k-mesh for the density of states): 81 s on 16 vCPUs (AMD EPYC)."]}}